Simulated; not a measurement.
{"formula": "CdTi(PO4)2", "space_group": "C2/m", "property": "orbital make-up of the electronic states", "method": {"name": "r²SCAN, with Löwdin's projections of the states", "program": "our DFT code", "known_error": "In our tests on 61 crystals, our DFT code and VASP agreed within 0.05 eV on a centre and 1 point on a share nine times in ten, but another choice of orbitals often changes a share by 10 to 60% of itself, and typically moves a centre by 0.1 eV, or by 0.3 for an early metal's d and 0.7 for a metal's p."}, "notes": ["Our DFT code projects the states on free atoms' orbitals, made orthogonal by Löwdin's method, and our own script averages over energy, so counts and shares are approximate.", "A shell's centre is the mean energy of the middle 80% of its filled states, over all its element's atoms, and its marks are the means around their 10% and 90% points. Its count includes its share of the bonds, so a formally empty shell has one too.", "What a shell has below the lowest energy that is counted, as in the 2s bands of N, O and F, is left out, so its count can be short.", "In our tests against measurement (in arXiv:1505.05245 and arXiv:2007.11150), r²SCAN put the d states of Zn and Cd 1.6 to 3.2 eV too high.", "Energies are from the valence-band top, and states are counted down to −12 eV, or −17 for Cd 4d. A shell may have gaps between its marks, so its centre is a mean and needn't be a level. Weight in a distant band can pull a mark far out, and the centre too.", "The shares of the highest filled and the lowest empty state are means over any states that are degenerate with them. Those within 0.3 eV can differ, since a flatter band nearby can outweigh that state.", "The rest of the states lies in shells that aren't named, such as most elements' outer s, or in no orbital, as between the atoms. Most metals' empty p shells aren't projected on, so their neighbours' counts and shares take in part of that weight.", "The remaining notes are on the crystal's structure and ground state.", "The gap in r²SCAN is typically 20 to 30% too narrow, by our tests."], "structure": {"cell": {"a": 8.04, "b": 5.263, "c": 6.865, "beta": 91.92}, "sites": [["Cd", "2a", 0, 0, 0], ["Ti", "2c", 0, 0, 0.5], ["P", "4i", 0.3482, 0, 0.2696], ["O", "4i", 0.2264, 0, 0.4374], ["O", "4i", 0.2645, 0, 0.0708], ["O", "8j", 0.0396, 0.2599, 0.706]], "relaxed_in": "r²SCAN", "starting_structure": "a calculated one from the Alexandria database"}, "values": {"filled_shells": {"Cd 4d": {"electrons_per_atom": 9.9, "centre_eV": -6.34, "lower_mark_eV": -7.0, "upper_mark_eV": -4.6}, "Ti 3d": {"electrons_per_atom": 1.9, "centre_eV": -4.22, "lower_mark_eV": -7.5, "upper_mark_eV": -1.3}, "P 3p": {"electrons_per_atom": 1.0, "centre_eV": -5.31, "lower_mark_eV": -6.9, "upper_mark_eV": -2.5}, "O 2p": {"electrons_per_atom": 5.0, "centre_eV": -3.13, "lower_mark_eV": -6.8, "upper_mark_eV": -0.8}}, "shares_within_0.3_eV_of_the_valence_band_top_percent": {"O 2p": 96, "Cd 4d": 1, "Ti 3d": 1, "P 3p": 1, "the rest": 2}, "shares_within_0.3_eV_of_the_conduction_band_bottom_percent": {"Ti 3d": 84, "O 2p": 10, "P 3p": 1, "the rest": 5}, "shares_of_the_highest_filled_state_percent": {"O 2p": 96, "Cd 4d": 1, "Ti 3d": 1, "the rest": 1}, "shares_of_the_lowest_empty_state_percent": {"Ti 3d": 87, "O 2p": 5, "P 3p": 3, "the rest": 6}}, "ground_state": {"method": "r²SCAN", "program": "our DFT code", "energy_above_hull_meV_per_atom": 5, "magnetic_order": "none"}, "run_times": {"this_property": ["Our DFT code, r²SCAN single point with density of states (12 atoms, 144 k-points, 1,352-point k-mesh for the density of states): 27 s on 16 vCPUs (Intel Xeon)."]}}